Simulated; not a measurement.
{"formula": "SrBiBS4", "space_group": "P2_1/m", "property": "relaxed structure and formation energy", "method": {"name": "r²SCAN", "program": "dft", "known_error": "On compounds other than oxides and halides in our tests, it missed measured formation enthalpies by 0.06 eV per atom and volumes by 1.6% on average. Its competing phases and elements may have used any of our builds. Put on one zero, their energies agreed within 0.13 meV per atom in nine of ten, but about one magnetic run in fifty ended in another state."}, "notes": ["A learned potential took the relaxation's first steps, and DFT finished it. No distortion of lower symmetry was looked for, except any that an order of spins or orbitals brings, so the crystal may be unstable against one.", "The values with spin–orbit coupling rest on a further run, with no atom moved. All the others leave it out. In our tests on four compounds of Pb, formation energies lay 0.12 eV per atom below measured enthalpies on average without the coupling, and 0.03 below with it.", "The hull is built from a list of measured and predicted phases of these elements, in the same method. Most of those were relaxed by a learned potential and then loosely by DFT, which in a few left the potential's cell as it was.", "Without spin–orbit coupling, which lowers free atoms of Tl, Pb, Bi and Po, the cohesive energy is too high.", "A label such as S1 counts that element's sites, in the structure's order.", "Our list of phases has no other structure of this formula, so none was compared.", "Without spin–orbit coupling, the gap in r²SCAN of a compound of Pb, Bi or Po can be far wider than the real one, as it is in PbTe and Bi₂Te₃.", "With spin–orbit coupling a gap in r²SCAN is usually too narrow, so it needn't be nearer the real one than the gap without."], "values": {"formation_energy_eV_per_atom": -1.022, "energy_above_hull_meV_per_atom": 40, "cohesive_energy_eV_per_atom": 4.18, "band_gap_eV": 1.97, "gap_is_direct": false, "least_direct_gap_eV": 2.14, "density_g_per_cm3": 4.71, "volume_Å3_per_atom": 21.94, "magnetic_order": "none", "formation_energy_with_spin_orbit_eV_per_atom": -0.973, "band_gap_with_spin_orbit_eV": 1.58, "least_direct_gap_with_spin_orbit_eV": 1.79, "dimensions_of_bonding": 3, "is_polar": false, "nearest_neighbours_Å": {"B–S": 1.91, "Bi–S": 2.7, "Sr–S": 3.0}, "neighbours": {"Sr": "8 S at 3.00 to 3.28 Å", "Bi": "8 S at 2.70 to 3.31 Å [1 more S at 3.81 Å]", "B": "4 S (2 at 1.91 and 2 at 1.97 Å)", "S1": "1 B at 1.97 Å, 3 Bi (1 at 2.70 and 2 at 3.31 Å) and 1 Sr at 3.10 Å", "S2": "1 B at 1.97 Å, 1 Bi at 2.78 Å and 3 Sr (1 at 3.00 and 2 at 3.28 Å)", "S3": "1 B at 1.91 Å, 2 Bi at 2.83 and 3.06 Å and 2 Sr at 3.04 and 3.12 Å"}, "shortest_distances_of_other_pairs_Å": {"Bi–B": 3.31, "Sr–B": 3.63, "Sr–Bi": 3.9}, "lowest_mixture_of_other_formulas": [{"formula": "SrB2S4", "space_group": "P2_1/c", "share_of_atoms": 0.5, "formation_energy_eV_per_atom": -1.101, "structure_is_from": "the Materials Project"}, {"formula": "Sr4Bi6S13", "space_group": "P2_1/m", "share_of_atoms": 0.411, "formation_energy_eV_per_atom": -1.153, "structure_is_by_analogy": true}, {"formula": "Bi2S3", "space_group": "Pnma", "share_of_atoms": 0.089, "formation_energy_eV_per_atom": -0.427, "structure_is_from": "the Materials Project"}], "energy_above_that_mixture_meV_per_atom": 40}, "structure": {"cell": {"a": 6.342, "b": 6.348, "c": 8.016, "beta": 107.9}, "sites": [["Sr", "2e", 0.2142, 0.25, 0.4311], ["Bi", "2e", 0.2631, 0.25, 0.9578], ["B", "2e", 0.7151, 0.25, 0.8028], ["S", "2e", 0.89, 0.25, 0.0527], ["S", "2e", 0.9069, 0.25, 0.6513], ["S", "4f", 0.4772, 0.5106, 0.2465]], "relaxed_in": "r²SCAN", "before_relaxation": {"source": "a calculated one from the Alexandria database", "space_group": "P2_1/m", "cell": {"a": 6.387, "b": 6.352, "c": 8.05, "beta": 107.67}, "sites": [["Sr", "2e", 0.2158, 0.25, 0.4312], ["Bi", "2e", 0.2619, 0.25, 0.9549], ["B", "2e", 0.7159, 0.25, 0.8031], ["S", "2e", 0.888, 0.25, 0.0512], ["S", "2e", 0.9061, 0.25, 0.6511], ["S", "4f", 0.4764, 0.5112, 0.2459]]}}, "notes_on_the_results": {"notes": ["Through its 8 S, Sr shares faces with 2 Bi, edges with 4 Sr, 2 Bi and 3 B, and corners with 2 Sr, 4 Bi and 2 B. Through its 8 S, Bi shares faces with 2 Sr, edges with 2 Sr, 4 Bi and 4 B, and corners with 4 Sr and 2 Bi. Through its 4 S, B shares edges with 3 Sr and 4 Bi, and corners with 2 Sr.", "The formation energy is relative to fcc Sr (ferromagnetic in r²SCAN, unlike the real metal; the moments lower that metal by about 8 meV per Sr atom), rhombohedral Bi, α-rhombohedral B and orthorhombic S₈.", "No moments survive from a start with parallel spins.", "The band gap is indirect, from the zone-boundary point k = (0.5, 0, −0.5) to a point near k = (0.34, 0.39, 0.08). The least direct gap lies at the zone-boundary point k = (0.5, 0, −0.5). Here k is in the reciprocal axes of the conventional cell."]}, "run_times": {"relaxation_and_ground_state": ["The learned potential PET-MAD, first guess at the structure, which DFT may not use (14 atoms): 11 s on 4 vCPUs (AMD EPYC).", "r²SCAN single point, 3 runs (14 atoms): from 8 s (3×3×3 k-mesh) to 20 s (120 k-points) on 4 vCPUs (AMD EPYC), summing to 42 s.", "r²SCAN relaxation (14 atoms, 30 k-points, 8 steps): 10 s on 16 vCPUs (AMD EPYC).", "r²SCAN single point with band energies, 3 runs (14 atoms, 30 k-points): from 8 s (bands at 94 k-points) to 10 s (bands at 68 k-points) on 16 vCPUs (AMD EPYC), summing to 27 s.", "r²SCAN single point with band energies (14 atoms, 30 k-points, bands at 17 k-points): 11 s on 4 vCPUs (AMD EPYC).", "r²SCAN+SOC single point with band energies, 2 runs (14 atoms, 3×3×3 k-mesh): 11 s (bands at 13 k-points) and 11 s (with a search for the band edges over many further k-points) on 16 vCPUs (AMD EPYC).", "Together these used 20 vCPU-minutes."]}}